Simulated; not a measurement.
{"formula": "Sr3P2S8", "space_group": "R-3c", "property": "band gap under pressure", "method": {"name": "r²SCAN+rVV10, from cells of slightly less and more volume with the shape and atoms relaxed, at 0 K", "program": "dft", "known_error": "In our tests of r²SCAN on nine mostly stiff crystals without moments, the gap's dE/d ln V was on average 1.0 eV from the measured one and its dE/dP 7 meV per GPa, though a soft crystal's error per GPa can be many times that."}, "notes": ["The remaining notes are on the crystal's structure and ground state.", "The gap in r²SCAN+rVV10 is typically 20 to 30% too narrow, by our tests."], "values": {"gap_slope_with_pressure_meV_per_GPa": -41.9, "gap_slope_with_log_volume_eV": 1.32, "least_direct_gap_slope_with_log_volume_eV": 1.26, "hydrostatic_bulk_modulus_GPa": 31.4}, "structure": {"cell": {"a": 9.213, "c": 27.458}, "sites": [["Sr", "18e", 0.3184, 0, 0.25], ["P", "12c", 0, 0, 0.1588], ["S", "12c", 0, 0, 0.0833], ["S", "36f", 0.0357, 0.2253, 0.683]], "relaxed_in": "r²SCAN+rVV10", "starting_structure": "a guess, made by putting other elements into another crystal's structure, and relaxing or resizing it with learned potentials"}, "ground_state": {"method": "r²SCAN+rVV10", "program": "dft", "energy_above_hull_meV_per_atom": 0, "band_gap_eV": 3.14, "magnetic_order": "none"}, "notes_on_the_results": {"notes": ["With 2% less and more volume (steps of 0.02 in ln V), and the shape and atoms relaxed, the pressure changes by +0.66 and −0.60 GPa, which is a bulk modulus of 31.4 GPa. Each 1% of volume changes a by 0.40% and c by 0.21%.", "The r²SCAN+rVV10 gap changes by −27 meV when squeezed and by +25 meV when stretched, so dE/d ln V is 1.32 eV and dE/dP is −41.9 meV per GPa.", "The least direct gap changes by −26 meV when squeezed and by +24 meV when stretched, so its dE/d ln V is 1.26 eV and its dE/dP is −40.2 meV per GPa.", "The remaining notes are on the crystal's structure and ground state.", "An estimate puts this formula's other structure higher. It rests on a stored DFT result in the DFT code's r²SCAN, shifted by a fit to the scale of the DFT code's r²SCAN+rVV10. Only the shift depends on a structure that a learned potential relaxed."]}, "run_times": {"this_property": ["r²SCAN+rVV10 relaxation in a fixed cell, 7 runs (26 atoms, 4×4×4 k-mesh): from 16 s (3 steps) to 27 s (5 steps) on 16 vCPUs (AMD EPYC), summing to 2.4 min.", "r²SCAN+rVV10 single point with band energies, 3 runs (26 atoms, 16 k-points): from 7 s (bands at 12 k-points) to 11 s (bands at 29 k-points) on 16 vCPUs (AMD EPYC), summing to 27 s.", "Together these used 45 vCPU-minutes."]}}